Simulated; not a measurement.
{"formula": "Sn3S4", "space_group": "R-3m", "property": "Mössbauer parameters", "of": {"nucleus": "119Sn"}, "method": {"name": "r²SCAN+rVV10", "program": "dft", "known_error": "In our tests its isomer shifts missed 27 measured ones by 0.12 mm/s on average, and its splittings were typically a quarter off, and too large for tin(II)."}, "notes": ["The parameters are for atoms at rest. Velocities are for the γ ray of 23.87 keV. The splitting has the sign of eQVzz, for the excited level's tabulated quadrupole moment Q of −132 mb (Stone, IAEA, INDC(NDS)-0833, 2021). A site's number counts its element's sites in the structure's order.", "The isomer shift is against CaSnO₃ or SnO₂, from the density at the nucleus by a straight line that is fitted to the measured shifts of 27 sites. How well it ranks similar crystals hasn't been tested.", "Spin–orbit coupling is left out, which can move the gradients at and beside Sn. In our tests it moved some heavy elements' by next to nothing, and Bi's in Bi₂Se₃ by over half."], "values": {"sites": {"Sn1": {"isomer_shift_mm_per_s": 2.87, "quadrupole_splitting_mm_per_s": 0.07, "Vzz_1e21_V_per_m2": -0.83, "asymmetry": 0, "Vzz_axis": "along c"}, "Sn2": {"isomer_shift_mm_per_s": 2.85, "quadrupole_splitting_mm_per_s": 0.19, "Vzz_1e21_V_per_m2": -2.32, "asymmetry": 0, "Vzz_axis": "along c"}}, "mean_isomer_shift_mm_per_s": 2.86}, "structure": {"cell": {"a": 3.913, "c": 37.184}, "sites": [["Sn", "3a", 0, 0, 0], ["Sn", "6c", 0, 0, 0.2407], ["S", "6c", 0, 0, 0.1283], ["S", "6c", 0, 0, 0.3748]], "relaxed_in": "r²SCAN+rVV10", "starting_structure": "a calculated one from the Alexandria database"}, "ground_state": {"method": "r²SCAN+rVV10", "program": "dft", "energy_above_hull_meV_per_atom": 97, "magnetic_order": "none"}, "notes_on_the_results": {"notes": ["By Löwdin's projections, Sn1's valence shell holds 1.64 s and 1.85 p electrons, of which the p orbital along the axis of Vzz holds 0.62 electrons, and the two across it 0.61 each on average; Sn2's valence shell holds 1.65 s and 1.84 p electrons, of which the p orbital along the axis of Vzz holds 0.65 electrons, and the two across it 0.60 each on average. These counts move charge from anions to cations, so they compare only between sites with like neighbours, and to about 0.03 electron. In our tests an imbalance of under 0.2 electron followed the gradient poorly. In a few test crystals an s electron was worth about +3.6 mm/s of shift, and a p electron −0.4."]}, "run_times": {"this_property": ["r²SCAN+rVV10 single point with electric field gradients, 2 runs (7 atoms): 7 s (1,352 k-points) and 10 s (2,646 k-points) on 16 vCPUs (AMD EPYC).", "r²SCAN+rVV10 single point (7 atoms, 675 k-points): 13 s on 4 vCPUs (AMD EPYC).", "Together these used 5.4 vCPU-minutes."]}}